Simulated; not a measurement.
{"formula": "InGaTe", "space_group": "P3m1", "property": "optical response and colour of a metal", "method": {"name": "r²SCAN+rVV10", "program": "dft", "known_error": "In our tests on 21 metals, its reflectance near 633 nm missed the measured one by 4 percentage points in the median, but by 19 to 28 in copper, TiN and AuAl₂, and in an earlier test by 38 in VN."}, "notes": ["The spectrum is that of independent particles, without local fields or spin–orbit coupling. The free electrons' damping isn't calculated, but taken as 0.1 eV. The transitions between bands are smeared by 0.1 eV, and their lifetimes, which would smooth peaks and dips, are left out.", "A reflectance is a flat surface's at normal incidence, and the colour is that of its mirror reflection in daylight. They and ε are means over polarisations. The film is free-standing and has that mean ε, and the sunlight is AM1.5G. The sphere is far smaller than the wavelength, and a value for a range is a mean over photon energy. The dip is the lowest clear local minimum from 390 to 750 nm, and its place is only rough.", "The lowest plasmon is taken as the first energy at which ε₁ rises through zero with an ε₂ under 2, or under 5 if that zero is sharp. The strongest peak of energy loss can lie far higher. Over 8 eV ε₁ often grazes zero, so the plasmon can be many eV wide, and another zero could have counted. Its energy hasn't been tested against measurement."], "values": {"unscreened_plasma_energy_of_free_electrons_eV": 5.22, "least_unscreened_plasma_energy_over_polarisations_eV": 4.97, "polarisation_of_plasmon_and_onset": "along c", "lowest_plasmon_eV": 13.91, "interband_onset_eV": null, "reflectance_percent": {"450 nm": 73, "550 nm": 68, "633 nm": 73, "650 nm": 72}, "permittivity_at_633_nm": {"ε1": -17, "ε2": 50}, "dip_in_reflectance": {"wavelength_nm": 530, "reflectance_percent": 68}, "interband_ε2": {"0.5 eV": 9.9, "0.75 eV": 13, "1 eV": 21, "1.25 eV": 30, "1.5 eV": 33, "2 eV": 44, "3 eV": 12, "5 eV": 3.4}, "plasmonic_quality_−ε1/ε2_at_633_nm": 0.34, "colour_CIELAB": {"L*": 87, "a*": 3, "b*": -2, "C*": 3}, "sunlight_absorbed_by_an_opaque_piece_percent": 35, "daylight_through_a_10_nm_film_percent": 12, "width_of_hyperbolic_range_eV": 0.0, "absorption_of_a_small_sphere_in_water_um2_per_um3": {"400 to 700 nm": 9.8, "700 to 1350 nm": 3.2}, "mean_interband_ε2_from_800_to_2500_nm": 22}, "structure": {"cell": {"a": 4.194, "c": 5.274}, "sites": [["In", "1a", 0, 0, 0], ["Ga", "1b", "1/3", "2/3", 0.3225], ["Te", "1c", "2/3", "1/3", 0.625]], "relaxed_in": "r²SCAN+rVV10", "starting_structure": "a calculated one from the Alexandria database"}, "ground_state": {"method": "r²SCAN+rVV10", "program": "dft", "energy_above_hull_meV_per_atom": 109, "magnetic_order": "none"}, "notes_on_the_results": {"notes": ["The free electrons' plasma energy is 5.22 eV (5.0 across c and 5.7 along c). The plasmon is given for light polarised along c, where the crystal conducts best. That polarisation's ε₁ first rises through zero at 0.95 eV, but with an ε₂ of 19 that is too damped to count as a plasmon. The lowest zero that is sharp, or has little loss, is the plasmon at 13.91 eV.", "Up to 8 eV, the mean ε₂ of the transitions between bands has local peaks of 62 at 1.8 eV and 5.5 at 6.1 eV. For light polarised along c, the ε₂ of the transitions between bands is already over 1 at 0.3 eV, the lowest energy that is looked at, so no onset is given. A clear window, in which it stays under 1 just above the plasmon, is looked for only where the plasmon lies under 5 eV.", "The absorption of a small sphere of it in water has no strong, clear peak between 0.5 and 5 eV, but rises to 156 μm² per μm³ by 5 eV. The sphere's plasmon needs ε₁ near −3.5 and a small ε₂.", "From 0.81 eV to 0.95 eV, ε₁ is negative for one polarisation and positive for another. But to count as hyperbolic it has to be larger in size than ε₂ in both, and no such range is 0.05 eV wide. Within that stretch it comes nearest at 0.87 eV, where ε is 8.6 + 19i across c and −8.6 + 17i along c."]}, "run_times": {"this_property": ["r²SCAN+rVV10 single point with independent-particle optics (3 atoms, 864 k-points, 23 empty bands): 11 min on 4 vCPUs (AMD EPYC)."]}}